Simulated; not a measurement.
{"title": "A matched pair for the selective deposition of Mo: MoCl₅, with Hacac as the inhibitor, on Mo(110) and on SiOCH", "precursor": "MoCl₅ [molybdenum pentachloride]", "inhibitor": "Hacac [acetylacetone (enol)]", "co-reactant": "H₂ [hydrogen]", "series": ["Selective deposition: MoCl₅ [molybdenum pentachloride], after each inhibitor, on two surfaces. The first is bare Mo(110), and the second is methylated amorphous SiO₂ (a model of SiOCH), with 2.8 Si–CH₃ and 1.4 OH per nm²", "Selective deposition: MoCl₅ [molybdenum pentachloride], after Hacac [acetylacetone (enol)], on two surfaces. The first is bare Mo(110), and the second is each member in turn"], "method": "Plane-wave PAW DFT, on periodic slabs. Learned potentials quenched any glass and proposed the poses and paths, and r²SCAN+rVV10 refined the lowest, so it gives the structures, bond lengths and charges. The other functionals' energies are single points on those structures, with hybrids only where the slab has a gap. A lower pose or path may exist, and only a few sorts of first reaction were searched. On a layer those were up to three sorts at what is left of the surface, and one attack on the inhibitor.", "known_errors": "Such calculations failed our test of whether they predict a measured selectivity. A kinetic rule, which we fixed beforehand, turned their energies into a call of growth on one surface, on the other, or with no selectivity. It was right for 22 of 50 published cases (44%), where always saying “no selectivity” is right for 25. Of the 25 selective cases it got 6 and had 3 backwards, and it called 9 of the other 25 selective. Where all the functionals agreed it was right for 19 of 38. On 24 further cases it got 11, as does that same guess. This tests the slabs, the energies and that rule together, and says nothing of any one energy's accuracy. The simpler comparisons of rates that are given here weren't tested themselves, and neither they nor the methods' agreement should be read as a forecast of whether or where a film grows. Each surface is one small, ideal patch, which is taken to stay as it is. A rate is that of the most reactive site that was found, however scarce, so a face with few such sites can seem as reactive as one with many. Steps, grain boundaries, dirt, later reactions, the precursor's decomposition in the gas and the growth of nuclei are left out, so a ratio of first steps' rates isn't a film's selectivity. This method's transition states missed our check against measurements: r²SCAN+rVV10 put 18 of 19, mostly of small molecules on silicon and metals, lower against the gas than experiments do, and was off by 0.38 eV on average (76% of their mean size, or 3.7 decades in a rate at 250 °C), and rev-vdW-DF2 by 0.30 eV (59%). A second check judged r²SCAN+rVV10's mean errors by pass marks that we fixed beforehand. Its measurements are mostly of small molecules, and its desorptions mostly of weakly bound ones, near 200 K. The 55 free-energy barriers to desorption from metals were 22% off, mostly too high, which passes, but is no better than guessing one value for all (rev-vdW-DF2 was 30% off, mostly too low, and misses). Without Au and Ag r²SCAN+rVV10's error is 32%, which would miss. The 31 on bare oxides and graphite were 18% off, which passes (rev-vdW-DF2 was 29% off, and misses). The 20 prefactors of desorption were 1.5 decades off, mostly too high, which only just passes, but is no better than guessing one value for all. The 16 free-energy barriers to a first reaction on metals were 26% off, mostly too low, which misses (rev-vdW-DF2 was 26% off, mostly too low, and misses). The 14 free-energy barriers to a layer's decomposition on metals were 51% off, mostly too high, which misses, and is no better than guessing one value for all (rev-vdW-DF2 was 50% off, and misses). The worst was four times too high, in a perfect layer that left its fragments no free site, and 3 more layers gave no value. The 10 chances that a precursor reacts at a collision were 4.2 decades off, too high in 8, which misses, and is no better than guessing one value for all (rev-vdW-DF2 was 4.0 decades off, too high in 8, and misses). About half of those references are our estimates from the dose that saturates a face, whereas the calculation is for its best site. The 12 chances that H₂ or CH₄ reacts at a collision with a metal were 1.6 decades off, too high in 12, which passes (rev-vdW-DF2 was 1.0 decades off, too high in 10, and passes). The 43 full layers' densities were 27% off, which misses. On metals the outcome was right for 42 of 43 molecules that react on heating, and 18 of 27 that leave whole, which misses. Another 5 of its slowest cases hadn't ended. No rate was checked for a precursor of Mo, Ru or Hf, on a native oxide, or for any precursor on a layer. The SiOCH slab may not be in its lowest form. ", "definitions": "Energies are electronic ones, in eV, with no zero-point term. A binding energy, a top and a reaction energy count from the surface and the molecule apart, and are negative where they lie lower. A reaction's top is its highest saddle, or what stands in for one, and its products may lie higher still. Its barrier is that top above the whole molecule's bound state, as it's given. No barrier was searched between that state and the gas or a path's start, so the desorption barrier is taken as the binding's size. A reaction's values are those of the site where its path was followed, and its product may lie lower at another. A table of the fastest reaction's rates takes each method's own fastest at each temperature. But on a layer each reaction's way in from the gas was followed too, and gives the top where it's the harder step. A layer's loss counts from the intact layer, with any co-reactant apart. It's that of one of the better-held molecules, so a weaker one may go sooner, and the last ones later. A method that has no value for it is given r²SCAN+rVV10's in the fates. Those and the uptakes are a freshly dosed layer's, before any co-reactant. A star marks what is bound to the surface, and ·H a molecule or ligand that has taken up a hydrogen.", "rates": {"about": "Rates are by transition-state theory, from each named method's energies on r²SCAN+rVV10's structures, with a value for each temperature. The spread is the range of the methods' logarithms. rev-vdW-DF2 and optB88-vdW are close kin, so their agreement shows little. Gases are ideal, with their translation, rigid rotation, symmetry number and spin. Calculated vibrations are r²SCAN+rVV10's harmonic ones, of the whole molecule and of the surface's light atoms that it engages. A small imaginary one counts as real, and any under 50 cm⁻¹ is raised to that. Vibrations from the clean face are r²SCAN+rVV10's harmonic ones for the same sort of state without the inhibitor, so they leave out any entropy that crowding takes. Estimated vibrations come from a rule of ours, which turns a gas's rigid motions into soft vibrations and is fitted to calculated ones, so their prefactors are only typical ones. On 919 calculated states, most of them outside that fit, it misses the free energy's thermal part by 12% on average (about 13-fold in a rate at 280 °C), and by far more with bulky ligands, so it's shifted to match a like calculated state where there is one. Every site is taken to cover 0.2 nm², to match the calculated one, to ignore its neighbours and to trap each molecule that strikes it while it's empty. Desorption follows from that by detailed balance. “At once” marks a constant over kT/h, about 10¹³ s⁻¹, where this theory fails and no spread is given. A reaction's rate is how fast an unreacted site is converted for good, if that were its only reaction. A product can fall back until its by-product leaves, or until a further step uses it up, which is assumed to take a second. Only the time that a site spends unreacted is counted, so a rate can exceed that step's. A reaction with no barrier, whose product lies below the bound molecule, is taken straight from the gas, with no wait as that molecule, so its rate is an upper limit. A layer's group that leaves as a molecule counts as lost only once it's in the gas. An H atom that splits off an arriving molecule on a metal is assumed not to return. The rate includes the wait for a molecule, so it can't exceed the collisions, and methods that all reach that limit may still differ on the barrier. Tunnelling, other conformers and a weakly bound molecule's free gliding are left out, so the spread isn't the whole error. These are single steps on an ideal face, and not rates of growth.", "celsius": [250, 400, 550], "pressures_Pa": {"precursor": 10, "inhibitor": 100, "co-reactant": 100}}, "surfaces": {"Mo(110)": {"is": "bare Mo(110)", "work_function_eV": {"r²SCAN+rVV10": 4.74}}, "SiOCH": {"is": "methylated amorphous SiO₂ (a model of SiOCH), with 2.8 Si–CH₃ and 1.4 OH per nm²", "note": "This is one patch of 1.5 nm² of one glass, whose sites differ from each other and from other patches'. It has strained small rings, and hollows about 5 Å deep. Its methyls are all on top, where a real low-k film also has them inside, and often pores.", "slab's_band_edges_from_the_vacuum_eV": {"r²SCAN+rVV10": {"highest_filled": -7.73, "lowest_empty": -1.43}, "HSE06-D3(BJ)": {"highest_filled": -8.57, "lowest_empty": -1.24}}}}, "precursor_on_the_clean_surfaces": {"Mo(110)": {"cell": "1.12 nm², 64 atoms before the gas, 3×3 k-points and 510 eV", "doubts": ["Some of these results are doubtful; see the notes after them."], "whole_molecule": {"held_by": "4 bonds between its Mo and the face's Mo and 8 bonds between its Cl and the face's Mo", "shortest_distances_Å": {"its Mo to the face's Mo": 2.58, "its Cl to the face's Mo": 2.41}, "its_most_stretched_bond": "Mo–Cl, by 16%", "bader_charge_of_the_bound_molecule_e": -1.8, "binding_energy_eV": {"r²SCAN+rVV10": -6.78, "rev-vdW-DF2": -6.31, "optB88-vdW": -6.23, "spread": "0.55 eV (8%)"}, "vibrations": "calculated", "desorption": {"log10_prefactor_per_second_at_400_C": 17.4, "log10_rate_constant_per_second": {"r²SCAN+rVV10": [-46.6, -32.3, -23.3], "rev-vdW-DF2": [-42.0, -28.8, -20.4], "optB88-vdW": [-41.3, -28.2, -19.9], "spread": [5.3, 4.1, 3.4]}}}, "fastest_reaction_by_r²SCAN+rVV10_at_400_C": {"equation": "MoCl₅ → MoCl₄* + Cl*", "doubts": ["Some of these results are doubtful; see the notes after them."], "sort": "scission of its Mo–Cl bond", "bader_charge_of_the_gas's_atoms_at_its_end_e": -2.19, "reaction_energy_eV": {"r²SCAN+rVV10": -7.56, "rev-vdW-DF2": -6.98, "optB88-vdW": -6.85, "spread": "0.71 eV (9%)"}, "vibrations": "calculated", "notes_on_the_results": {"doubts": ["No barrier was found on the path to its product, so its rate is an upper limit."]}}, "notes_on_the_results": {"doubts": ["The search for poses also met a reacted state (MoCl₅ → MoCl₃* + Cl* + Cl*) at about -7.7 eV in r²SCAN+rVV10, below the bound molecule and every product on the surface that is given. No path to it is given, so the molecule may be held more firmly than these values and rates suggest."]}}, "SiOCH": {"cell": "1.45 nm², 109 atoms before the gas, 1×1 k-points and 540 eV", "whole_molecule": {"held_by": "1 bond between its Mo and the face's O and 1 hydrogen bond between its Cl and the face's H", "shortest_distances_Å": {"its Mo to the face's O": 2.27, "its Cl to the face's H": 2.47}, "its_most_stretched_bond": "Mo–Cl, by 5%", "bader_charge_of_the_bound_molecule_e": -0.06, "binding_energy_eV": {"r²SCAN+rVV10": -0.8, "rev-vdW-DF2": -0.65, "optB88-vdW": -0.86, "HSE06-D3(BJ)": -0.87, "spread": "0.22 eV (27%)"}, "vibrations": "calculated", "desorption": {"log10_prefactor_per_second_at_400_C": 17.2, "log10_rate_constant_per_second": {"r²SCAN+rVV10": [10.8, 12.3, 13.1], "rev-vdW-DF2": [12.3, "at once", "at once"], "optB88-vdW": [10.3, 11.8, 12.8], "HSE06-D3(BJ)": [10.1, 11.7, 12.7], "spread": [2.2, null, null]}}}, "fastest_reaction_by_r²SCAN+rVV10_at_400_C": {"equation": "O–H* + MoCl₅ → O–MoCl₄* + HCl", "sort": "exchange of its Cl with the face's O–H", "lengths_at_its_top_Å": {"O–H, parting": 1.3, "H–Cl, forming": 1.47, "Mo–O, forming": 1.99}, "reaction_energy_with_the_by_product_in_the_gas_eV": {"r²SCAN+rVV10": -0.33, "rev-vdW-DF2": -0.28, "optB88-vdW": -0.42, "HSE06-D3(BJ)": -0.54, "spread": "0.26 eV (79%)"}, "desorption_barrier_of_the_by_product_eV": {"r²SCAN+rVV10": 0.28, "rev-vdW-DF2": 0.27, "optB88-vdW": 0.37, "HSE06-D3(BJ)": 0.33, "spread": "0.10 eV (36%)"}, "vibrations": "calculated", "log10_prefactor_per_second_at_400_C": 12.5}}}, "inhibitor_on_the_clean_surfaces": {"Mo(110)": {"cell": "1.12 nm², 64 atoms before the gas, 3×3 k-points and 540 eV", "whole_molecule": {"held_by": "2 bonds between its O and the face's Mo and 6 bonds between its C and the face's Mo", "shortest_distances_Å": {"its O to the face's Mo": 2.04, "its C to the face's Mo": 2.22}, "its_most_stretched_bond": "C–O, by 10%", "bader_charge_of_the_bound_molecule_e": -1.25, "binding_energy_eV": {"r²SCAN+rVV10": -2.92, "rev-vdW-DF2": -2.55, "optB88-vdW": -2.43, "spread": "0.49 eV (17%)"}, "vibrations": "calculated", "desorption": {"log10_prefactor_per_second_at_400_C": 20.0, "log10_rate_constant_per_second": {"r²SCAN+rVV10": [-8.1, -1.8, 2.1], "rev-vdW-DF2": [-4.5, 1.0, 4.4], "optB88-vdW": [-3.3, 1.9, 5.2], "spread": [4.8, 3.7, 3.1]}}}, "fastest_reaction_by_r²SCAN+rVV10_at_400_C": {"equation": "Hacac → C₅H₇O₂* + H*, by C–H scission", "doubts": ["Some of these results are doubtful; see the notes after them."], "sort": "scission of one of its C–H bonds", "lengths_at_its_top_Å": {"C–H, parting": 1.49}, "bader_charge_of_the_gas's_atoms_at_its_end_e": -1.76, "reaction_energy_eV": {"r²SCAN+rVV10": -3.53, "rev-vdW-DF2": -3.11, "optB88-vdW": -3.0, "spread": "0.53 eV (15%)"}, "vibrations": "calculated", "log10_prefactor_per_second_at_400_C": 13.3, "notes_on_the_results": {"doubts": ["Its reaction energy is that of a lower form of the product, to which no way was calculated."]}}, "other_reactions": [{"equation": "Hacac → acac* + H*, by O–H scission", "r²SCAN+rVV10": {"reaction_energy_eV": -3.8}}]}, "SiOCH": {"cell": "1.45 nm², 109 atoms before the gas, 1×1 k-points and 540 eV", "whole_molecule": {"held_by": "1 hydrogen bond between its O and the face's H", "shortest_distances_Å": {"its O to the face's H": 1.67}, "bader_charge_of_the_bound_molecule_e": 0.04, "binding_energy_eV": {"r²SCAN+rVV10": -0.84, "rev-vdW-DF2": -0.79, "optB88-vdW": -1.01, "HSE06-D3(BJ)": -0.89, "ωB97M-V": -0.87, "spread": "0.22 eV (26%)"}, "vibrations": "calculated", "desorption": {"log10_prefactor_per_second_at_400_C": 17.3, "log10_rate_constant_per_second": {"r²SCAN+rVV10": [10.5, 12.0, 13.0], "rev-vdW-DF2": [11.0, 12.4, "at once"], "optB88-vdW": [8.9, 10.8, 11.9], "HSE06-D3(BJ)": [10.0, 11.6, 12.7], "ωB97M-V": [10.2, 11.8, 12.8], "spread": [2.1, 1.6, null]}}}, "fastest_reaction_by_r²SCAN+rVV10_at_400_C": {"equation": "OH* + Hacac → acac* + H₂O", "doubts": ["Its top is the highest structure on the lowest way through all that DFT's search calculated, and may be no true saddle.", "Some of these results are doubtful; see the notes after them."], "sort": "condensation of its O–H with the face's O–H group", "lengths_at_its_top_Å": {"O–H, parting": 2.33, "Si–O, parting": 2.37, "H–O, forming": 0.98, "Si–O, forming": 1.65}, "reaction_energy_with_the_by_product_in_the_gas_eV": {"r²SCAN+rVV10": 0.31, "rev-vdW-DF2": 0.36, "optB88-vdW": 0.1, "HSE06-D3(BJ)": 0.22, "ωB97M-V": 0.09, "spread": "0.27 eV (87%)"}, "the_same_with_the_product_settled_to_a_lower_form_which_the_rates_do_not_use_eV": {"r²SCAN+rVV10": 0.0, "rev-vdW-DF2": 0.05, "optB88-vdW": -0.13, "HSE06-D3(BJ)": -0.03, "ωB97M-V": -0.12, "spread": "0.18 eV"}, "desorption_barrier_of_the_by_product_eV": {"r²SCAN+rVV10": 0.28, "rev-vdW-DF2": 0.21, "optB88-vdW": 0.26, "HSE06-D3(BJ)": 0.23, "ωB97M-V": 0.26, "spread": "0.07 eV (25%)"}, "vibrations": "calculated", "log10_prefactor_per_second_at_400_C": 11.8, "notes_on_the_results": {"doubts": ["An approximate top stands in for its transition state, so its rate is rough."]}}, "other_reactions": [{"equation": "Hacac → acac* + H*, by O–H scission, opening one of the face's Si–O bonds", "r²SCAN+rVV10": {"reaction_energy_eV": -1.02}, "notes_on_the_results": {"doubts": ["A path with a saddle 0.10 eV lower was passed over, for its poorer product or its other stages."]}}]}}, "inhibitor_layers": {"Mo(110)": {"form": "a layer of C₅H₇O₂ from Hacac, held by C–Mo and O–Mo bonds (Hacac → C₅H₇O₂* + ½ H₂)", "height_Å": 4.3, "bonds_to_the_face": {"C–Mo": {"for_each_molecule": 4.0, "mean_Å": 2.37}, "O–Mo": {"for_each_molecule": 4.6, "mean_Å": 2.19}}, "share_of_the_face_hidden_from_above": 0.97, "widest_opening_from_above_Å": 0.9, "widest_opening_with_one_missing_Å": 2.8, "energy_of_adding_the_first_eV": {"r²SCAN+rVV10": -3.29, "rev-vdW-DF2": -3.01, "optB88-vdW": -2.99, "spread": "0.30 eV (9%)"}, "loss_by_H₂": {"equation": "C₅H₇O₂* + H₂ → Hacac + H*", "doubts": ["Some of these results are doubtful; see the notes after them."], "reaction_energy_with_the_by_product_in_the_gas_eV": {"r²SCAN+rVV10": 1.3, "rev-vdW-DF2": 1.06, "optB88-vdW": 1.21, "spread": "0.24 eV (18%)"}, "vibrations": "calculated", "log10_rate_per_molecule_per_second": {"rev-vdW-DF2": [-3.8, -2.2, -1.1], "optB88-vdW": [-4.4, -2.6]}, "notes_on_the_results": {"doubts": ["The layer is crowded, in that its weakest molecule gains 2.1 eV less than a lone one in r²SCAN+rVV10. Any one molecule's loss can relieve that, so a fast loss may only thin the layer."]}}}, "SiOCH": {"form": "a layer of C₅H₇O₂ from Hacac, held by O–Si bonds, in place of some of the face's OH (Hacac + OH* → C₅H₇O₂* + H₂O)", "doubts": ["Some of these results are doubtful; see the notes after them."], "molecules_in_the_cell": 1, "molecules_per_nm2": 0.7, "height_Å": 2.1, "bonds_to_the_face": {"O–Si": {"for_each_molecule": 2.0, "mean_Å": 1.8}}, "share_of_the_face_hidden_from_above": 0.25, "widest_opening_from_above_Å": 8.6, "face's_protons_left_in_the_cell": {"O–H": 1}, "energy_of_adding_the_first_eV": {"r²SCAN+rVV10": 0.0, "rev-vdW-DF2": 0.04, "optB88-vdW": -0.14, "HSE06-D3(BJ)": -0.03, "ωB97M-V": -0.12, "spread": "0.18 eV"}, "notes_on_the_results": {"doubts": ["By r²SCAN+rVV10 this form wouldn't be taken up in 100 s at 100 Pa and then stay for a second, between 100 and 300 °C, so the layer may not form.", "The layer that we call full hides 25% of the face, not counting the face's own groups, and has an opening 8.6 Å wide. Molecules in another form might fill that."]}}}, "precursor_on_a_full_layer": {"Mo(110)": {"doubts": ["Some of these results are doubtful; see the notes after them."], "whole_molecule": {"held_by": "the charge that it has traded with the surface, with no bond or hydrogen bond, going by distances", "shortest_distances_Å": {"its Mo to an inhibitor's H": 2.91}, "height_of_its_Mo_above_the_undisturbed_layer's_highest_heavy_atom_Å": 2.5, "bader_charge_of_the_bound_molecule_e": -0.86, "binding_energy_eV": {"r²SCAN+rVV10": -1.92, "rev-vdW-DF2": -1.47, "optB88-vdW": -1.7, "spread": "0.45 eV (23%)"}, "vibrations": "estimated", "desorption": {"log10_prefactor_per_second_at_400_C": 16.8, "log10_rate_constant_per_second": {"r²SCAN+rVV10": [-0.3, 3.5, 5.9], "rev-vdW-DF2": [4.0, 6.9, 8.7], "optB88-vdW": [1.8, 5.2, 7.3], "spread": [4.3, 3.4, 2.8]}}}, "note_on_the_rates": "They take the molecule to wait as the bound ion, whose coverage isn't known. An empty site's rate, which is an upper limit, has a log10 of -2.4 at 400 °C in r²SCAN+rVV10.", "notes_on_the_results": {"doubts": ["The bound precursor is partly or wholly an ion, with no bond to the face or the layer. Such ions repel, so this binding holds only for about one to a cell, and doesn't show that they would fill the sites. No hybrid checked that transfer of charge, which semilocal functionals tend to overstate."]}}, "SiOCH": "It wasn't calculated, since this layer isn't shown to stay at any of these temperatures, by any of the methods."}, "precursor_on_a_layer_with_one_molecule_missing": {"Mo(110)": {"not_searched": ["No further reaction was searched, since in the learned potential the precursor reacts freely with the face itself."], "whole_molecule": {"held_by": "bonding of its Cl to the face's Mo and bonding of its Mo to an inhibitor's O", "shortest_distances_Å": {"its Cl to the face's Mo": 2.42}, "height_of_its_Mo_above_the_undisturbed_layer's_highest_heavy_atom_Å": 0.4, "bader_charge_of_the_bound_molecule_e": -1.38, "binding_energy_eV": {"r²SCAN+rVV10": -3.76, "rev-vdW-DF2": -2.92, "optB88-vdW": -3.13, "spread": "0.84 eV (22%)"}, "vibrations": "estimated", "desorption": {"log10_prefactor_per_second_at_400_C": 18.1, "log10_rate_constant_per_second": {"r²SCAN+rVV10": [-16.9, -9.0, -4.1], "rev-vdW-DF2": [-8.8, -2.8, 1.0], "optB88-vdW": [-10.8, -4.3, -0.3], "spread": [8.1, 6.2, 5.1]}}}, "fastest_reaction_by_r²SCAN+rVV10_at_400_C": {"equation": "MoCl₅ → MoCl₄* + Cl*", "doubts": ["Some of these results are doubtful; see the notes after them."], "sort": "scission of its Mo–Cl bond", "lengths_at_its_top_Å": {"Mo–Cl, parting": 3.25}, "reaction_energy_eV": {"r²SCAN+rVV10": -3.27, "rev-vdW-DF2": -2.59, "optB88-vdW": -2.67, "spread": "0.68 eV (21%)"}, "vibrations": "from the clean face and estimated", "log10_prefactor_per_second_at_400_C": 13.2, "notes_on_the_results": {"doubts": ["By r²SCAN+rVV10 at 400 °C its product mostly falls back, so its rate rests on the assumed further step, and would be higher if that is quicker, as when its parts move apart on the metal or one of them desorbs.", "Its saddle wasn't followed down to the reactants and the products."]}}}, "SiOCH": "It wasn't calculated, since this layer isn't shown to stay at any of these temperatures, by any of the methods."}, "comparison": {"about": "These are calculated steps on ideal slabs, and no forecast of whether or where a film grows, even where the methods agree. A rule that we built on such steps called 22 of 50 published cases of selective deposition rightly (44%), where always saying “no selectivity” gets 25. What follows comes from the same states as the rates above. The precursor's uptake is how often an empty site gains it for at least a second. Where the bound molecule stays that long, every collision is assumed to count, less any that a calculated saddle before that state turns back. Otherwise it's the collisions times the chance of its likeliest reaction that leaves its central atom there. It has a range where a product can fall back or carry that atom off, or where the whole molecule, if it ignored its neighbours, would fill most sites but leaves within a second, as the further step that uses that state up takes a second or no time. Where r²SCAN+rVV10 has a by-product leave within that second, its calculated exit is the further step, and gives no range. By our own criterion the inhibitor stays where a lone molecule takes the layer's form within 100 s at 100 Pa, and then can't return to the gas within a second. A form that loses an H to a metal, or an acidic one to a bare metallic nitride's N or a metal's adsorbed O (whose hop to the metal is assumed), stays instead unless it's over 0.2 eV uphill in free energy, with that H adsorbed or gone as H₂ at 0.1 Pa, and always where we lack the H's energy. The layer is then taken to be complete, unless heat removes one of its molecules, or takes one over the top of a scission on a metal (other than a β hydrogen's), within a second, which may only thin it, and the precursor then has no rate. Nor has it where a form that wouldn't last crosses such a top, or loses one of two fragments other than H, sooner than it returns to the gas. Otherwise, where no form stays the surface is taken to be clean, though a few molecules may still break there, and where only another form does, whose layer wasn't calculated, the precursor has no rate. A layer is full by our own cut-off on what a further molecule gains, and a missing molecule's site is as it was before the inhibitor came. Further bonds, cross-links and reactions of a molecule's leftover ligands are left out, and only a few sorts of loss were searched. A form that has given off a by-product is assumed not to return, though on a hydroxylated oxide it might, by taking a neighbouring OH's proton.", "the_inhibitor's_fate": {"Mo(110)": {"note": "These leave out its decomposition, which has no calculated rate.", "r²SCAN+rVV10": ["stays unless it decomposes", "stays unless it decomposes", "stays unless it decomposes"], "rev-vdW-DF2": ["stays unless it decomposes", "stays unless it decomposes", "stays but may not fill its layer"], "optB88-vdW": ["stays unless it decomposes", "stays unless it decomposes", "stays unless it decomposes"]}, "SiOCH": {"r²SCAN+rVV10": ["reacts too slowly to stay", "reacts too slowly to stay", "reacts too slowly to stay"], "rev-vdW-DF2": ["reacts too slowly to stay", "reacts too slowly to stay", "reacts too slowly to stay"], "optB88-vdW": ["reacts too slowly to stay", "reacts too slowly to stay", "reacts too slowly to stay"], "HSE06-D3(BJ)": ["reacts too slowly to stay", "reacts too slowly to stay", "reacts too slowly to stay"], "ωB97M-V": ["reacts too slowly to stay", "reacts too slowly to stay", "reacts too slowly to stay"]}}, "log10_of_the_precursor's_uptake_on_Mo(110)_over_that_on_SiOCH": {"without the inhibitor": {"r²SCAN+rVV10": [3.3, 3.7, 3.9], "rev-vdW-DF2": [4.2, 4.3, 4.4], "optB88-vdW": [2.3, 2.9, 3.2], "spread": [1.9, 1.4, 1.2]}}, "at_400_C": {"without the inhibitor": "By r²SCAN+rVV10, on Mo(110) the precursor binds by 6.8 eV and stays, and is assumed to be taken up at every collision, which is an upper limit, as any barrier on its way in is left out. On SiOCH the precursor is taken up by reacting (O–H* + MoCl₅ → O–MoCl₄* + HCl), at about 10^0 s⁻¹. Its calculated uptake is at least tenfold faster on Mo(110) by all 3 methods. It's over 1 s⁻¹ on both by r²SCAN+rVV10 and optB88-vdW."}}, "run_times": {"about": "Measured hours of all the calculations that this pair draws on, most of which other records share. A card is a GPU.", "programs": ["dft", "dft", "PET-MAD-S 1.6.0", "simple-dftd3 1.7"], "r²SCAN+rVV10": {"core_hours": 1157.23}, "rev-vdW-DF2": {"core_hours": 113.42}, "optB88-vdW": {"core_hours": 112.86}, "HSE06-D3(BJ)": {"core_hours": 3.74, "card_hours": 0.09}, "ωB97M-V": {"core_hours": 13.11, "card_hours": 0.12}, "searches, and other runs": {"core_hours": 331.33, "card_hours": 0.18}}}